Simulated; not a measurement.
{"formula": "MgPd5P", "space_group": "P4/mmm", "property": "vacancy", "of": {"defect": "Mg vacancy", "charge": 0}, "method": {"name": "r²SCAN supercell, relaxed in a fixed cell", "program": "dft", "known_error": "In 25 pure metals the vacancy's energy was 0.3 eV from the measured one on average and up to 1.1 eV off; no alloy or metallic compound was checked, and of magnetic compounds only two oxides, whose O vacancies were 0.3 and 0.9 eV too high."}, "notes": ["It is in a supercell of 56 atoms that repeats every 10.4 Å.", "In the compound the chemical potential of Mg is at most its element's, and wherever it is lower, the vacancy costs less by as much."], "caution": "Some of these results are doubtful; see the notes after them.", "values": {"formation_energy_with_its_atom_put_in_its_element_eV": 3.64, "the_same_with_no_atom_moved_eV": 3.66, "element_as": "hcp Mg (space group P6_3/mmc)", "change_of_net_moment_muB": 0.0}, "structure": {"cell": {"a": 3.907, "c": 6.91}, "sites": [["Mg", "1a", 0, 0, 0], ["Pd", "1c", 0.5, 0.5, 0], ["Pd", "4i", 0, 0.5, 0.2962], ["P", "1d", 0.5, 0.5, 0.5]], "relaxed_in": "r²SCAN", "starting_structure": "a calculated one from the Materials Project"}, "ground_state": {"method": "r²SCAN", "program": "dft", "energy_above_hull_meV_per_atom": 0, "magnetic_order": "none"}, "notes_on_the_results": {"notes": ["The energy with no atom moved is rough, since it adds the gain by relaxing as found on the relaxation's coarser k-points.", "Relaxing moves the nearest atoms: 12 Pd by 0.02 Å inwards on average.", "The final run's finer k-points raised the vacancy's energy by 0.18 eV, which is included. A learned potential (PET-OMat) gave DFT its first guess, and found no other low minimum by pushing the atoms around this vacancy."]}, "run_times": {"this_property": ["The learned potential PET-OMat, relaxations of a supercell with a vacancy (55 atoms, 1 defect position): 35 s on 16 vCPUs (AMD EPYC).", "r²SCAN relaxation in a fixed cell, 2 runs (16 k-points): 18 s (55 atoms, 3 steps) and 21 s (56 atoms, 4 steps) on 16 vCPUs (AMD EPYC).", "r²SCAN single point, 3 runs (55 atoms): from 26 s (16 k-points, spin-polarised) to 64 s (192 k-points) on 16 vCPUs (AMD EPYC), summing to 2.0 min.", "r²SCAN single point, 3 runs: from 7 s (7 atoms, 128 k-points) to 33 s (55 atoms, 16 k-points) on 4 vCPUs (AMD EPYC), summing to 62 s.", "Together these used 55 vCPU-minutes.", "Its runs, timed or not, include those on the perfect crystal, but not any shared ones behind its element's energy."]}}